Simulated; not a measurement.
{"formula": "Au5In2Ge2", "space_group": "C2/m", "property": "Bader charges", "method": {"name": "r²SCAN, with Bader's analysis of the density", "program": "our DFT code", "known_error": "In our tests on over 100 crystals, our DFT code's and VASP's mean charges of an element differed by 0.01 e in the median, and by about 0.3 e at most, in perchlorates, where our DFT code's match a calculation with all the electrons."}, "notes": ["Sites are numbered by element in the order of the structure's list, and are given only where an element's atoms differ by 0.05 e or more.", "A Bader charge is not an oxidation state: in a salt it's usually smaller, and in an alloy it also counts how the atoms share the space.", "Our own script averages the atoms' charges, and gives any maximum of the density on a bond between two like atoms of a non-metal or metalloid to those atoms.", "Electrons between the atoms, as in an electride, count as an atom's unless the density has a maximum there.", "The values leave out spin–orbit coupling."], "values": {"mean_charges_e": {"Au": -0.52, "In": 0.79, "Ge": 0.51}, "charges_of_unlike_sites_e": {"Au1": -0.42, "Au2": -0.58, "Au3": -0.52}, "mean_basin_volumes_Å3": {"Au": 23.6, "In": 18.8, "Ge": 17.9}}, "structure": {"cell": {"a": 13.338, "b": 4.171, "c": 8.378, "beta": 124.82}, "sites": [["Au", "2a", 0, 0, 0], ["Au", "4i", 0.0852, 0, 0.7504], ["Au", "4i", 0.3953, 0, 0.6913], ["In", "4i", 0.3393, 0, 0.9767], ["Ge", "4i", 0.1575, 0, 0.5254]], "relaxed_in": "r²SCAN", "starting_structure": "a calculated one from the Alexandria database"}, "ground_state": {"method": "r²SCAN", "program": "our DFT code", "energy_above_hull_meV_per_atom": 80, "magnetic_order": "none"}, "run_times": {"this_property": ["Our DFT code, r²SCAN single point with Bader charges (9 atoms, 480 k-points): 19 s on 16 vCPUs (AMD EPYC)."]}}